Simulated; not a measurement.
{"step": "MoO2I* → MoOI* + O*", "face": "tetragonal MoSi₂(112)", "about": "Part of a network of reactions for the thermal atomic layer deposition of MoSi2 on itself. The slab was cut from the crystal at rev-vdW-DF2's lattice (a = 3.215, c = 7.867 Å), and is 8.3 Å thick, with its lowest 57% of atoms held and Si outermost. In rev-vdW-DF2 it had the lowest surface energy of 19 endings of 9 low-index faces that aren't polar, each in its smallest cell, at chemical potentials midway between those of the film's equilibria with its two neighbouring solids. In rev-vdW-DF2's tests of this slab with Cl, CO and an adatom, a finer k-mesh than the energies' moved an energy of adsorption by up to 0.02 eV (1.8%), a wider cell (where the site was the same) by 0.03 eV (2.3%), and more held layers by 0.09 eV (7.4%), where the percentages are of those energies' mean size. Its outer atoms shift off their symmetric places, in patterns that lie within 0.02 eV a cell of one another. The film is taken to be this form of the crystal, though it may grow in another, or be amorphous.", "method": "Plane-wave PAW DFT in our DFT code. rev-vdW-DF2 made the structures and vibrations, from starts that learned potentials proposed, and r²SCAN+rVV10, optB88-vdW and RPBE are single points on those structures. optB88-vdW is close kin to rev-vdW-DF2, so their agreement shows little, and RPBE has no dispersion, so it binds large fragments too weakly. A star marks what is adsorbed. Each fragment is alone in its cell on a clean face, where a film that grows is crowded and rough. Energies are electronic, with no zero-point energy unless they say so. The slab is Mo24Si60, with its lowest 48 atoms held, in a cell of 1.24 nm² by 25 Å, with a dipole correction. Its k-mesh is 2×2 shifted for structures and 3×3 for energies, which are extrapolated from a Gaussian smearing of 0.2 eV. Each energy had a search for lower electronic states. rev-vdW-DF2's also tested for a magnet, and the other methods have spin only where it found one. Wavenumbers are with the slab held still, so by the reduced mass the stretch of a bond to one of its atoms is too low, by up to about half where that atom is much the lighter. Reactants and products are each at their lowest found, and apart, from runs that aren't among those timed here. Atoms count as bonded within 1.22 times the sum of their covalent radii plus 0.1 Å, and hollows of different stacking aren't told apart.", "search": "The learned potential PET-MAD began 18 scans and 40 guesses with the bonds half made, and refined the lowest, which it also tried at 24 other places. Another learned potential climbed from 32 copies of the lowest tops. DFT tried 2 of the lowest paths, and a lower one may exist. Moves between sites and conformers are taken to be faster than the step. One calculator jumped between all these structures, which is the likely cause of any warning on its trajectory's energy.", "known_errors": ["Against 15 barriers of small molecules on Ru, Rh, Ir and NiAl, derived from measurements (three are those of functionals that match molecular beams, one of them RPBE), the mean absolute error was 0.41 eV (46% of the mean size) in rev-vdW-DF2, 0.50 (55%) in r²SCAN+rVV10, 0.35 (39%) in optB88-vdW and 0.16 (18%) in RPBE. On average rev-vdW-DF2 put the 7 from the gas 0.56 eV (77%) too low, the 5 splittings on the surface 0.29 eV (31%) too low and the 3 recombinations 0.28 eV (22%) too high. In rev-vdW-DF2, 29 differences between them of over 0.2 eV (0.87 on average) were 58% off, and 86% had the right sign. So rev-vdW-DF2 missed our pass mark (0.2 eV and 25%, with differences under 50% off and 85% right in sign). RPBE met it. Trends between faces are barely tested. No measured case had a halogen, a precursor or a large ligand, or was on Mo or a silicide.", "In all 26 whole reactions that were checked against tabulated enthalpies (of metal halides, carbonyls and RuO₄), all four methods put the way from the gaseous precursor to the film too far uphill, by a mean 1.6 to 1.9 eV a molecule (47% to 57% of the mean size). Their spread doesn't show this error, and how it's shared among the steps is unknown.", "A random 162 steps were searched again on PET-MAD alone, about three times as hard and from another seed. In rev-vdW-DF2 its top was over 0.1 eV lower (about 14% of a typical barrier) in 24, and that much higher in 11. Only 10 of the lower ones were converged saddles that lead to the products, and those were at most 0.5 eV lower.", "As a test of the program alone, VASP made r²SCAN+rVV10 single points on the same structures for 1099 steps of smaller fragments without spin. Its barriers differed from our DFT code's by a mean 0.004 eV (0.6% of their mean size), and by at most 0.03."], "outcome": "On the lowest proposed path DFT couldn't converge this step's saddle, so the barrier is only an estimate, which may be too high or too low. The top is no stationary point: DFT relaxed it with its reacting coordinates held where PET-MAD's path was highest, and with springs on any other bond within the adsorbate that was about to part. ", "reaction_energy_eV": {"rev-vdW-DF2": -0.07, "r²SCAN+rVV10": -0.1, "optB88-vdW": -0.1, "RPBE": 0.01, "range": "0.11 eV, of values near zero (0.03 eV without RPBE)", "signs": "too near zero to tell"}, "in_rev-vdW-DF2": {"apart": {"MoO2I*": "Mo to 2 Mo and 5 Si; O to 1 Si (×2)", "MoOI*": "Mo to 2 Mo and 5 Si; O to 1 Si", "O*": "O to 1 Mo and 2 Si"}, "at_the_top": {"bonds_to_the_slab_Å": {"Mo1–Si(s)": [2.49, 2.59, 2.62, 2.63, 2.66], "Mo1–Mo(s)": [3.08, 3.18], "I2–Si(s)": [2.62], "O3–Si(s)": [1.7], "O4–Si(s)": [1.74, 2.12], "O4–Mo(s)": [2.22]}, "own_bonds_Å": {"Mo1–I2": 2.93, "Mo1–O3": 1.97, "Mo1–O4": 2.3}, "bader_charge_e": -2.35, "bader_charges_e": {"Mo1": 0.76, "I2": -0.37, "O3": -1.3, "O4": -1.43}, "work_function_eV": {"clean": 4.58, "with_it": 4.73}, "d_band_centre_of_the_bonded_atoms_when_clean_eV": -0.28, "largest_move_of_a_slab_atom_Å": 0.34, "wavenumbers_cm-1": "37 50 55 111 168 179 211 232 363 447 517 624", "structure_Å": "Mo1 0.00 0.00 0.71; I2 0.77 -2.00 2.71; O3 -1.70 0.36 1.63; O4 2.19 0.65 0.49; Si(s) -0.12 0.01 -1.78; Mo(s) 2.30 -0.82 -1.16; Mo(s) -0.92 2.40 -1.16; Si(s) 1.41 1.88 -0.46; Si(s) -1.69 -1.65 -0.51; Si(s) 0.72 -2.42 0.13; Si(s) -2.42 0.84 0.17; Si(s) 4.28 0.61 0.07"}}, "doubts": ["Some of these results are doubtful; see the notes after them."], "notes_on_the_results": {"doubts": ["MoO2I* moves distant atoms of the slab by up to 0.41 Å, so its energy may include a change of the face itself."]}, "run_times": ["a search for a fragment's poses with the learned potential PET-MAD (88 atoms): 433 s on 16 vCPUs (AMD EPYC).", "a search for a step's saddles with the learned potential PET-MAD (88 atoms): 1,362 s on 16 vCPUs (AMD EPYC).", "rev-vdW-DF2 search for a saddle and its ends in our DFT code, with the learned potential PET-MAD choosing the steps (88 atoms): 2,628 s on 16 vCPUs (Intel Xeon).", "rev-vdW-DF2 relaxation of a slab in our DFT code (84 atoms): 23 s on 16 vCPUs (AMD EPYC).", "rev-vdW-DF2 single point on a slab in our DFT code, with a search for lower electronic states, 3 runs (84 to 88 atoms): 16 to 220 s each on 16 vCPUs (AMD EPYC).", "r²SCAN+rVV10 single point on a slab in our DFT code, with a search for lower electronic states, 2 runs (84 to 88 atoms): 92 to 99 s each on 16 vCPUs (AMD EPYC).", "optB88-vdW single point on a slab in our DFT code, with a search for lower electronic states, 2 runs (84 to 88 atoms): 29 to 55 s each on 16 vCPUs (AMD EPYC, Intel Xeon).", "RPBE single point on a slab in our DFT code, with a search for lower electronic states, 2 runs (84 to 88 atoms): 26 to 41 s each on 16 vCPUs (AMD EPYC).", "searches for saddles and their ends with a learned potential, and not DFT (88 atoms): 20 s on one shared H100.", "rev-vdW-DF2 force constants of an adsorbate by finite differences in our DFT code (88 atoms): 649 s on 16 vCPUs (Intel Xeon)."]}